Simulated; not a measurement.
{"formula": "La8Ir4Ag", "space_group": "C2/m", "property": "plasma frequency and Fermi velocity", "method": {"name": "r²SCAN", "program": "The DFT code and BoltzTraP2 26.3.1", "known_error": "In our tests on 28 metals, its plasma frequencies missed the measured ones by 13% in the median and were mostly too high, most of all in the magnets Fe and FeSn, at 1.7 and 2.6 times the measured."}, "notes": ["BoltzTraP2 interpolated the bands from 8096 irreducible k-points. The sums over the Fermi surface are at 300 K, without spin–orbit coupling. The plasma frequency is Drude's, unscreened. All electrons are taken to have one mean free path λ, which isn't calculated. Correlations that make electrons heavier are left out."], "values": {"plasma_frequency_eV": 2.09, "rms_fermi_velocity_1e5_m_per_s": 2.7, "resistivity_times_mean_free_path_1e-16_ohm_m2": 32.6, "lowest_plasma_frequency_eV": 1.9, "highest_plasma_frequency_eV": 2.24, "resistivity_times_mean_free_path_along_best_axis_1e-16_ohm_m2": 30.3, "resistivity_times_mean_free_path_along_worst_axis_1e-16_ohm_m2": 37.5}, "structure": {"cell": {"a": 18.33, "b": 4.281, "c": 12.44, "beta": 123.92}, "sites": [["La", "4i", 0.0799, 0, 0.6639], ["La", "4i", 0.1761, 0, 0.0246], ["La", "4i", 0.277, 0, 0.4028], ["La", "4i", 0.4527, 0, 0.7628], ["Ir", "4i", 0.1216, 0, 0.434], ["Ir", "4i", 0.3644, 0, 0.1587], ["Ag", "2a", 0, 0, 0]], "relaxed_in": "r²SCAN", "starting_structure": "a calculated one from the Alexandria database"}, "ground_state": {"method": "r²SCAN", "program": "dft", "energy_above_hull_meV_per_atom": 25, "magnetic_order": "none"}, "notes_on_the_results": {"notes": ["The plasma frequency is 2.24 eV at 7° from the normal to the bc plane, 2.13 along b and 1.90 at 7° from c, with a root mean square of 2.09. On their own k-mesh, these sums have 0.72 states per eV and atom at the Fermi level.", "The resistivity times λ is 30.3 × 10⁻¹⁶ Ω m² normal to the bc plane, 31.0 along b and 37.5 along c, with a harmonic mean of 32.6."]}, "run_times": {"this_property": ["r²SCAN single point with band energies, 21 runs (13 atoms, 120 k-points): from 22 s (bands at 64 k-points) to 2.0 min (bands at 920 k-points) on 16 vCPUs (AMD EPYC), summing to 23 min.", "BoltzTraP2, band interpolation and Boltzmann transport, 5 runs (13 atoms, 8 bands): from 2 s (148 irreducible k-points) to 36 s (2,761 irreducible k-points) on 4 vCPUs (AMD EPYC), summing to 51 s.", "BoltzTraP2, band interpolation and Boltzmann transport (13 atoms, 8 bands, 8,096 irreducible k-points): 3.1 min on 32 vCPUs (AMD EPYC).", "Together these used 7.9 vCPU-hours."]}}